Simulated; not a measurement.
{"formula": "Ba2PrNbO6", "space_group": "R-3", "property": "band gap under pressure", "method": {"name": "r²SCAN, from cells of slightly less and more volume with the shape and atoms relaxed, at 0 K", "program": "our DFT code", "known_error": "In our tests of r²SCAN on nine mostly stiff crystals without moments, the gap's dE/d ln V was on average 1.0 eV from the measured one and its dE/dP 7 meV per GPa, though a soft crystal's error per GPa can be many times that; none of those tests used our PAW files with 4f in the core."}, "notes": ["With 4f held in the core, the band edges are those of the other electrons, and the real crystal may have a 4f level between them.", "The remaining notes are on the crystal's structure and ground state.", "Pr is calculated as trivalent, with its 4f electrons held in the core, so their moment and levels are left out. Its PAW file is pslibrary's, regenerated with an added f projector that was set by agreement with VASP.", "Pr's filled 4f level can really lie above the anions' bands, and narrow the gap greatly.", "The gap in r²SCAN is usually too narrow, unless a real 4f level lies inside it."], "caution": "Some of these results are doubtful; see the notes after them.", "structure": {"cell": {"a": 6.133, "c": 14.796}, "sites": [["Ba", "6c", 0, 0, 0.252], ["Pr", "3a", 0, 0, 0], ["Nb", "3b", 0, 0, 0.5], ["O", "18f", 0.0319, 0.458, 0.2444]], "relaxed_in": "r²SCAN", "starting_structure": "a calculated one from the Materials Project"}, "values": {"gap_slope_with_pressure_meV_per_GPa": 19.7, "gap_slope_with_log_volume_eV": -2.62, "least_direct_gap_slope_with_log_volume_eV": -3.04, "hydrostatic_bulk_modulus_GPa": 133}, "ground_state": {"method": "r²SCAN", "program": "our DFT code", "energy_above_hull_meV_per_atom": 0, "band_gap_eV": 3.63, "magnetic_order_without_4f_moments": "none"}, "notes_on_the_results": {"notes": ["With 2% less and more volume (steps of 0.02 in ln V), and the shape and atoms relaxed, the pressure changes by +2.78 and −2.55 GPa, which is a bulk modulus of 133 GPa. Each 1% of volume changes a by 0.28% and c by 0.44%.", "The r²SCAN gap changes by +51 meV when squeezed and by −53 meV when stretched, so dE/d ln V is −2.62 eV and dE/dP is 19.7 meV per GPa.", "The least direct gap changes by +60 meV when squeezed and by −61 meV when stretched, so its dE/d ln V is −3.04 eV and its dE/dP is 22.8 meV per GPa.", "Its elastic constants didn't settle whether the structure is mechanically stable, and these results are for it with its symmetry kept."]}, "run_times": {"this_property": ["Our DFT code, r²SCAN relaxation in a fixed cell, 5 runs (10 atoms, 6×6×6 k-mesh): from 7 s (1 step) to 9 s (3 steps) on 16 vCPUs, summing to 38 s.", "Our DFT code, r²SCAN single point with band energies, 3 runs (10 atoms, 4×4×4 k-mesh): from 9 s to 11 s (both of those: bands at 45 k-points) on 4 vCPUs (AMD EPYC), summing to 30 s.", "Together these used 12 vCPU-minutes."]}}